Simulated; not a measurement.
{"formula": "IrSe2", "space_group": "Pnma", "property": "the gap in a hybrid made for molecules, with unscreened exchange at long range", "method": {"name": "a long-range corrected hybrid, starting from the crystal as relaxed in r²SCAN", "program": "dft", "settings": {"hybrid": "LC-wPBE"}, "run_in": "LC-ωPBE", "as_run": ["The DFT code calculated the crystal as relaxed in r²SCAN, with no atom moved, in LC-ωPBE, which has no exact exchange at short range and 100% at long range, on PBE."], "in_general": "CAM-B3LYP (Yanai et al., 2004) and LC-ωPBE (Vydrov and Scuseria, 2006) lack a crystal's screening. Spin–orbit coupling and zero-point motion are left out. Allowing for those, in our tests CAM-B3LYP's gaps were 1 to 3 eV too wide in semiconductors and main-group oxides, and LC-ωPBE's 4 to 5, reaching 5 and 7 with partly filled d shells. CAM-B3LYP was within about 1 eV in alkali halides and alkaline-earth fluorides. The DFT code gives the levels and the moments. Our own scripts find the band edges, taking levels between the k-mesh's points from a like hybrid of shorter range."}, "notes": ["The DFT code calculated the crystal as relaxed in r²SCAN, with no atom moved, in LC-ωPBE, which has no exact exchange at short range and 100% at long range, on PBE."], "values": {"band_gap_by_LC-ωPBE_in_eV": 5.05}, "structure": {"cell": {"a": 21.147, "b": 3.762, "c": 5.98}, "sites": [["Ir", "4c", 0.0764, 0.25, 0.0692], ["Ir", "4c", 0.3048, 0.25, 0.057], ["Se", "4c", 0.1223, 0.25, 0.4501], ["Se", "4c", 0.2617, 0.25, 0.6814], ["Se", "4c", 0.3614, 0.25, 0.4264], ["Se", "4c", 0.491, 0.25, 0.7236]], "relaxed_in": "r²SCAN", "starting_structure": "a measured one from the Crystallography Open Database"}, "notes_on_the_results": {"notes": ["Band gap (LC-ωPBE): 5.05 eV, indirect, from Γ to the zone-boundary point k = (0, 0.5, 0.5). The least direct gap is 5.17 eV, at a point near k = (0, 0, 0.14). r²SCAN's own gap is 0.24 eV, from a point near k = (0, 0.15, 0.05) to the zone-boundary point k = (0, 0.5, 0.5), and its least direct gap is 0.63 eV. Here k is in the reciprocal axes of the conventional cell."]}, "run_times": {"this_calculation": ["LC-ωPBE single point (24 atoms, 42 k-points): 4.9 min on 32 vCPUs (AMD EPYC).", "The DFT code, double-range-separated hybrid single point with band energies (24 atoms, 42 k-points, bands at 7 k-points): 7.2 min on 32 vCPUs (AMD EPYC).", "Together these used 6.4 vCPU-hours."]}}